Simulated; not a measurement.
{"formula": "Lu2ZrO5", "space_group": "Cmcm", "property": "point defect", "of": {"defect": "Al on Zr's site"}, "method": {"name": "r²SCAN supercell at one k-point, searched from several starting structures in PBEsol, corrected for its size, and set against HSE06's band edges", "program": "VASP 6.6.1, with our DFT code for the band edges and the permittivity, and pydefect 0.10.1 for the correction", "known_error": "Twenty-four acceptors' levels were 0.26 eV from measured ones on average, and mostly too deep; formation energies were 0.5 eV off for Schottky and Frenkel pairs, nearly all in halides, and a like calculation of neutral oxygen vacancies was 0.8 eV off."}, "notes": ["Charges from +3 to −1 were calculated, in a supercell of 80 atoms whose images lie 10.8 Å apart. There, at one mean-value k-point, away from Γ, VASP relaxed 16 defect structures with PBEsol, and then, with r²SCAN, the best at each charge that the defect held. A relaxation stops, often at its first step in the second functional, once it is predicted to gain under 4 meV more in the first or 8 meV in the second, and that gain is counted. One that runs out of steps may have up to 50 meV left. The size correction (after Kumagai and Oba) uses a static permittivity of 9.3 to 15.4 by axis.", "This Al has no valence electron left to give once the defect's charge is −1, so at +1 the further holes are on the host's atoms. Only the nearest neighbours are listed, so longer bonds may be left out.", "The remaining notes are on the crystal's structure and ground state.", "The gap in r²SCAN is typically 20 to 30% too narrow, by our tests."], "caution": "Some of these results are doubtful; see the notes after them.", "values": {"stable_charges": null, "transition_levels": null, "formation_energy_with_fermi_level_at_valence_band_top_eV": null, "formation_energy_with_fermi_level_in_mid_gap_eV": null}, "structure": {"cell": {"a": 4.059, "b": 10.937, "c": 10.772}, "sites": [["Lu", "8f", 0, 0.1397, 0.0641], ["Zr", "4c", 0, 0.8201, 0.25], ["O", "4c", 0, 0.2556, 0.25], ["O", "8f", 0, 0.0481, 0.6182], ["O", "8f", 0, 0.2948, 0.5828]], "relaxed_in": "r²SCAN", "starting_structure": "a calculated one, made by putting other elements into a structure from the Materials Project or the Crystallography Open Database and relaxing it with the learned potential PET-OMat"}, "ground_state": {"method": "r²SCAN", "program": "our DFT code", "energy_above_hull_meV_per_atom": 37, "magnetic_order": "none"}, "notes_on_the_results": {"notes": ["The band edges are HSE06's, by our DFT code, 5.8 eV apart. Aligned by the mean electrostatic potential, HSE06's valence-band top lies 0.92 eV below r²SCAN's, and its conduction-band bottom 0.33 eV above r²SCAN's, whose gap is 4.55 eV with the supercell's settings. Unless it is said below, a deep level stays put while those edges move, so its depth changes by that edge's shift.", "The defect's levels aren't settled, since r²SCAN puts Lu's 4f levels so high that they make much of the valence-band top, and would take a hole that belongs elsewhere.", "What follows is what came out all the same, and none of it is settled. As the Fermi level rises through the gap, the defect's charge goes from +1 to 0, then −1. (+1/0) isn't settled: it comes out 0.98 eV above the valence-band top and 4.82 eV below the conduction-band bottom, but would move towards the trapped hole's level by as much as that one is too deep. The crossing (+1/−1) doesn't depend on that, and lies 1.18 eV above the valence-band top. (0/−1) lies 1.38 eV above the valence-band top and 4.42 eV below the conduction-band bottom: its hole traps itself on a pair of O that were 2.66 Å apart. That comes from the closed shell's own orbital, counted from the band edge, which avoids the self-interaction that spreads such a carrier. This level moves with that edge, so HSE06's shift is no part of its depth.", "At a charge of −1, it has 5 O at 1.87 to 2.05 Å, where Zr had 6 O at 2.02 to 2.20 Å (of which 1 O is now 2.57 Å away), and lies 0.3 Å off the site. At a charge of +1, it has 6 O at 1.88 to 2.02 Å, where Zr had 6 O at 2.02 to 2.20 Å, and two O have formed a bond of 1.53 Å. At a charge of 0 the defect has the trapped hole. It is shared by two O, which close from 2.66 to 2.38 Å and hold 46% and 31% of its orbital.", "Formation energy, not settled: 1.02 eV with the Fermi level in mid-gap (1.56 eV at the valence-band top and −1.88 eV at the conduction-band bottom), under the conditions of growth that favour the defect most, with chemical potentials, counted from the elements at 0 K, of −6.79 eV for Al and −9.14 eV for Zr, in equilibrium with O₂ gas at 1000 K and 1 bar, solid Lu₂O₃ from the Materials Project, solid Lu₄Zr₃O₁₂ from the Materials Project and solid Lu₃Al₅O₁₂ from the Materials Project. Where the energy is below zero, the defect would form until it had moved the Fermi level. These energies put the crystal 37 meV per atom above its competing phases of other formulas, so it is taken as level with them, which narrows the chemical potentials' range or fixes them.", "At a charge of 0 the defect can capture an electron from the conduction-band bottom, which frees 4.42 eV. Its luminescence isn't settled, since its levels aren't, so these numbers are only for information. The atoms then move, by 3.0 amu^½ Å in mass-weighted distance, and give 1.25 eV to phonons, so the emission peaks at 3.17 eV. Of that relaxation, 0.34 eV is the correction for the cell's size, mostly for the ions' polarisation beyond it. The motion and its forces are only those within the cell. By the forces that set off that motion, the phonons' mean energy is 61 meV, and so the Huang–Rhys factor is 20. That makes the band 0.65 eV wide at half its height in the cold, and 0.71 eV at 300 K. The two states' parabolas cross 2.0 eV up, which is the classical barrier to capture without light. Any error in HSE06's gap passes into these energies."]}, "run_times": {"this_property": ["Our DFT code, r²SCAN single point (16 atoms, 48 k-points): 6 s on 4 vCPUs (AMD EPYC 9R45).", "Our DFT code, HSE06 single point with band energies (16 atoms, 24 k-points, bands at 3 k-points): 78 s on 16 vCPUs (AMD EPYC).", "Our DFT code, r²SCAN single point with band energies (16 atoms, 96 k-points, bands at 4 k-points): 17 s on 4 vCPUs (AMD EPYC).", "Our DFT code, r²SCAN DFPT Γ-point phonons, permittivity and Born charges with their ground state (16 atoms, 48 k-points, further k-points of its own for the field's response): 3.4 min on 4 vCPUs (Intel Xeon Platinum 8488C).", "pydefect, finite-size charge corrections, 29 runs: 2 to 4 s each on 4 vCPUs (AMD EPYC), summing to 84 s.", "Its runs, timed or not, include those on the perfect crystal, and any on an element, but not those behind its hull of competing phases."]}}